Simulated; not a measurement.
{"formula": "Cd(OH)2", "space_group": "P-3m1", "property": "band gap under pressure", "method": {"name": "r²SCAN+rVV10, from cells of slightly less and more volume with the shape and atoms relaxed, at 0 K", "program": "dft", "known_error": "In our tests of r²SCAN on nine mostly stiff crystals without moments, the gap's dE/d ln V was on average 1.0 eV from the measured one and its dE/dP 7 meV per GPa, though a soft crystal's error per GPa can be many times that."}, "notes": ["Its molecules, chains or layers are only weakly bound to one another, so the modulus, and any slope per GPa, is rough.", "The remaining notes are on the crystal's structure and ground state.", "The gap of an oxide of Zn, Cd, In or tetravalent Sn in r²SCAN+rVV10 is often half the real one."], "caution": "Some of these results are doubtful; see the notes after them.", "values": {"gap_slope_with_pressure_meV_per_GPa": 10.3, "gap_slope_with_log_volume_eV": -0.52, "least_direct_gap_slope_with_log_volume_eV": -2.42, "hydrostatic_bulk_modulus_GPa": 50.6}, "measured": ["Measured: bulk modulus 37.6 GPa (powder, 300 K, X-ray diffraction in a diamond anvil cell)."], "structure": {"cell": {"a": 3.502, "c": 4.568}, "sites": [["Cd", "1a", 0, 0, 0], ["O", "2d", "1/3", "2/3", 0.2418], ["H", "2d", "1/3", "2/3", 0.4532]], "relaxed_in": "r²SCAN+rVV10", "starting_structure": "a calculated one from the Materials Project"}, "ground_state": {"method": "r²SCAN+rVV10", "program": "dft", "energy_above_hull_meV_per_atom": 0, "band_gap_eV": 2.24, "magnetic_order": "none"}, "notes_on_the_results": {"notes": ["With 2% less and more volume (steps of 0.02 in ln V), and the shape and atoms relaxed, the pressure changes by +1.09 and −0.94 GPa, which is a bulk modulus of 50.6 GPa. Each 1% of volume changes a by 0.17% and c by 0.66%.", "The r²SCAN+rVV10 gap changes by +10 meV when squeezed and by −11 meV when stretched, so dE/d ln V is −0.52 eV and dE/dP is 10.3 meV per GPa.", "The least direct gap changes by +50 meV when squeezed and by −47 meV when stretched, so its dE/d ln V is −2.42 eV and its dE/dP is 47.8 meV per GPa.", "A slope of under 1 eV in the volume is within the method's error, so even its sign is unsure."]}, "run_times": {"this_property": ["r²SCAN+rVV10 relaxation in a fixed cell, 5 runs (5 atoms, 864 k-points): from 6 s (1 step) to 10 s (5 steps) on 4 vCPUs (AMD EPYC), summing to 41 s.", "r²SCAN+rVV10 single point with band energies, 3 runs (5 atoms, 240 k-points): from 5 s (bands at 84 k-points) to 5 s (bands at 78 k-points) on 4 vCPUs (AMD EPYC), summing to 15 s.", "Together these used 3.7 vCPU-minutes."]}}